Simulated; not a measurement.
{"about": "The threshold displacement energy is the least kinetic energy that one atom of a crystal has to be given for a defect to be left behind. It decides which ions and electrons damage the crystal in plasma etching, ion implantation and electron microscopy, and it depends strongly on the direction of the kick.", "case": "In, bonded to 4 P, in InP (zinc blende structure), kicked in one direction (about 3° off [1 1 0], 38° from pointing at a bonded neighbour)", "series": ["Displacing In, bonded to 4 P, in InP (zinc blende structure), as the kick's direction (indexed in cubic axes) changes", "Displacing an atom A, bonded to 4 X, in crystals AX of the zinc blende structure, with the kick's direction fixed (about 3° off [1 1 0], 38° from pointing at a bonded neighbour), as the crystal changes"], "method": "Born–Oppenheimer molecular dynamics in r²SCAN, in VASP (plane waves to 300 eV, the PAW files In_d_GW, P, one mean-value k-point, no spin, and Gaussian smearing of 0.1 eV), in a cell of 144 atoms at the lattice constants of r²SCAN. One atom of the relaxed crystal is given the kick, and our own velocity Verlet integrator moves the atoms on VASP's forces. Friction on the half of the atoms that lie farthest from the kick stands in for the rest of the crystal. A trajectory ends once every atom is back on a site of its own element, though not necessarily its first one, or once the damage has stopped changing. What is left is then relaxed, and counts as damage if an atom is still out of place and the cell lies over 0.5 eV above the perfect one. The kick is raised in strides of 20%, or more while no atom gets far, and the first stride that leaves damage is halved. Where an atom first went over 1.8 bonds and came back, at under two thirds of the threshold, the kicks 9.5% on either side are tried too.", "limits": "The nuclei are classical and start at rest, with no thermal or zero-point motion, which would blur the threshold. The electrons stay in their lowest state without spin, so excited states and doping play no part. The cell as a whole is neutral, though a vacancy and an interstitial in it can take opposite charges. Damage counts as lasting if it's still there at the end, however small the barrier to its healing, so much of it may not survive at room temperature. A stronger kick doesn't always leave more damage, and a narrow window of damage can be missed between the kicks that were tried, or below them.", "tests_of_the_method": "The cell's size, the friction and the rules for ending a trajectory were tested without DFT, on 180 thresholds in eight classical models of Si, diamond, SiC, GaN, CdTe, quartz and MgO, against longer runs in cells of about 4,000 atoms with no friction, and with the damage relaxed in both. Of the thresholds for any damage, 60% were the same and 86% within 20%, but 8% differed by over a factor of 1.5, and those for a vacancy and an interstitial did about as well. In the same models a search in steps of 9.5% found a lower window of damage in a tenth of the cases, a median 30% lower. The PAW files' errors at short range are from two free atoms' energy in r²SCAN, in VASP at 400 eV, less that with all electrons, in PySCF. Of 24 relaxed vacancy–interstitial pairs that were drawn at random (in Al2O3, AlN, GaAs, Ge, MgO, Si3N4, SiC, SiGe, SiO2), and run for 0.5 ps at about 250 K, 24 lasted. ", "lab_check": "In tetrahedral semiconductors this method passed its check against measurements. It sets r²SCAN's least threshold for a vacancy and an interstitial, over 10 to 16 directions, against one study's least threshold for each atom, as measured by irradiation with electrons: Si in Si, 10.4 against 12.9 eV (−19%, Loferski and Rappaport, Phys. Rev. 111, 432 (1958)); Ge in Ge, 9.52 against 14.5 eV (−34%, Loferski and Rappaport, Phys. Rev. 111, 432 (1958)); C in diamond, 31.1 against 35 eV (−11%, Phys. Rev. B 14, 3690 (1976)); C in SiC (3C), 18 against 21 eV (−14%, Limoge, C. R. Physique 9, 370 (2008)); As in GaAs, 10.4 against 10 eV (+4%, Barry et al., IEEE Trans. Nucl. Sci. 37, 1726 (1990)); P in InP, 10.4 against 8 eV (+30%, Massarani and Bourgoin, Phys. Rev. B 34, 2470 (1986)); Ga in GaN, 23.7 against 19 eV (+25%, IEEE Trans. Nucl. Sci. (2002)). The median error is 19%, against a pass mark of 25%. Of the 13 pairs whose measured values differ by a factor of 1.5 or more, 11 are in the right order, against a mark of 80%, and the error in their log ratios is 32% of those ratios' size, against a mark of 50%. Our rule for an empty site was changed after InP's first results had been seen. That is 7 of the 14 atoms that were planned, and the rest were left out for their cost and their little use in chips. Indium in InP wasn't among them, as its two measurements disagree (3 to 4 eV, and 6.7), but our 10.4 eV is at least 55% over both, and with 6.7 the pairs' order would just miss its mark. Our damage may be among any element and has to last only a picosecond or less, whereas a measurement is put down to one element, and sees only defects that last far longer.", "crystal_in_r²SCAN": {"name": "InP (zinc blende structure)", "axes_in_which_directions_are_indexed_Å": {"a": [5.902, 0.0, 0.0], "b": [0.0, 5.902, 0.0], "c": [0.0, 0.0, 5.902]}, "volume_per_atom_Å³": 25.7, "masses_Da": {"In": 114.82, "P": 30.97}, "shortest_distance_between_the_supercell's_images_Å": 17.2, "the_struck_atom's_bonds_Å": {"P": [2.56, 2.56, 2.56, 2.56]}, "the_struck_atom's_Bader_charge": 0.93, "mean_Bader_charges": {"In": 0.93, "P": -0.93}}, "direction": {"name": "about 3° off [1 1 0], 38° from pointing at a bonded neighbour", "unit_vector": [0.698, 0.714, -0.051], "atoms_near_its_line": [{"element": "P", "ahead_Å": 2.01, "aside_Å": 1.58}, {"element": "In", "ahead_Å": 4.17, "aside_Å": 0.22}, {"element": "P", "ahead_Å": 4.22, "aside_Å": 2.48}, {"element": "P", "ahead_Å": 4.27, "aside_Å": 2.4}]}, "threshold_displacement_energy_in_r²SCAN": {"for_any_lasting_damage": {"eV": 23.7, "between_eV": [22.6, 24.8]}, "for_a_vacancy_and_an_interstitial": {"eV": 23.7, "between_eV": [22.6, 24.8]}, "about": "Each is the middle of the two kicks that it lies between. The second needs an empty site: one that is left over when as many sites as possible are each given an atom of their own, within 0.8 of their shortest bond, or 0.65 for an atom of another element that has a nearer site. The second is usually sought up to three times the first, or 153 eV. The first also counts switched bonds and swapped atoms, if they cost over 0.5 eV. Either counts damage among any of the crystal's elements, and not only the struck one."}, "kicks_tried_in_r²SCAN": [{"kick_eV": 6.91, "outcome": "no damage: the crystal healed", "farthest_move_of_the_struck_atom_Å": 2.2, "most_kinetic_energy_of_another_atom_eV": 1.2, "fs": 318, "steps": 67, "drift_in_energy_as_percent_of_the_kick": 3.3}, {"kick_eV": 8.29, "outcome": "no damage: the crystal healed", "farthest_move_of_the_struck_atom_Å": 2.38, "most_kinetic_energy_of_another_atom_eV": 1.6, "fs": 369, "steps": 80, "drift_in_energy_as_percent_of_the_kick": 3.5}, {"kick_eV": 9.95, "outcome": "no damage: the crystal healed", "farthest_move_of_the_struck_atom_Å": 2.56, "most_kinetic_energy_of_another_atom_eV": 1.7, "fs": 474, "steps": 105, "drift_in_energy_as_percent_of_the_kick": 4.2}, {"kick_eV": 11.9, "outcome": "no damage: the crystal healed", "farthest_move_of_the_struck_atom_Å": 2.77, "most_kinetic_energy_of_another_atom_eV": 2.0, "fs": 509, "steps": 115, "drift_in_energy_as_percent_of_the_kick": 2.4}, {"kick_eV": 14.3, "outcome": "no damage: the crystal healed", "farthest_move_of_the_struck_atom_Å": 3.08, "most_kinetic_energy_of_another_atom_eV": 2.8, "fs": 532, "steps": 124, "drift_in_energy_as_percent_of_the_kick": 2.9}, {"kick_eV": 17.2, "outcome": "no damage: the crystal healed", "farthest_move_of_the_struck_atom_Å": 3.56, "most_kinetic_energy_of_another_atom_eV": 3.8, "fs": 745, "steps": 173, "drift_in_energy_as_percent_of_the_kick": 2.5}, {"kick_eV": 20.6, "outcome": "no damage: the crystal healed", "farthest_move_of_the_struck_atom_Å": 4.34, "most_kinetic_energy_of_another_atom_eV": 5.2, "fs": 740, "steps": 169, "drift_in_energy_as_percent_of_the_kick": 2.0}, {"kick_eV": 22.6, "outcome": "no damage: the crystal healed", "farthest_move_of_the_struck_atom_Å": 4.68, "most_kinetic_energy_of_another_atom_eV": 6.1, "fs": 847, "steps": 197, "drift_in_energy_as_percent_of_the_kick": 2.2}, {"kick_eV": 24.8, "outcome": "damage (empty sites: 1 In and 1 P; atoms between sites or sharing one: 1 In and 2 P)", "farthest_move_of_the_struck_atom_Å": 5.2, "most_kinetic_energy_of_another_atom_eV": 7.1, "stored_energy_eV": 8.84, "fs": 2253, "steps": 466, "drift_in_energy_as_percent_of_the_kick": 1.6}], "course_of_the_weakest_damaging_kick_in_r²SCAN": {"kick_eV": 24.8, "columns": ["fs", "the struck atom's distance from its site, Å", "its kinetic energy, eV", "the cell's potential energy, eV"], "rows": [[6.49, 0.42, 24.05, 0.75], [10.05, 0.64, 22.97, 1.75], [15.58, 0.98, 20.58, 3.41], [23.45, 1.42, 17.79, 4.11], [34.1, 1.97, 14.55, 6.4], [49.24, 2.58, 6.29, 11.78], [74.04, 3.04, 3.34, 11.52], [110.42, 3.53, 2.08, 14.52], [167.51, 4.27, 0.92, 17.34], [250.43, 4.96, 0.18, 18.47], [374.05, 4.58, 0.33, 16.92], [557.37, 4.49, 0.89, 15.0], [839.12, 4.92, 0.32, 14.44], [1251.31, 3.96, 0.19, 12.76], [1877.42, 3.31, 0.07, 10.49]], "highest_potential_energy": {"eV": 19.2, "as_percent_of_the_kick": 77, "fs": 224.9, "the_struck_atom's_distance_from_its_site_Å": 4.83}, "most_kinetic_energy_of_another_atom": {"element": "In", "eV": 7.1, "fs": 61.1}, "closest_approaches_Å": {"In–In": 1.99, "In–P": 2.0, "P–P": 1.95}, "error_of_the_PAW_files_for_two_free_atoms_that_close_as_percent_of_the_kick": {"In–In": -0.2, "In–P": -0.2, "P–P": -0.1}}, "what_it_leaves_in_r²SCAN": {"kick_eV": 24.8, "the_struck_atom_ends": "on another site of its own element, 3.6 Å from its start", "empty_sites": [{"element": "In", "from_the_struck_atom's_site_Å": 0.0}, {"element": "P", "from_the_struck_atom's_site_Å": 2.56}], "atoms_out_of_place": 3, "those_atoms": [{"atom": "another In (number 50)", "moved_Å": 5.15, "nearest_site": "P", "from_that_site_Å": 2.54, "from_the_nearest_empty_site_or_its_periodic_image_Å": 6.46, "neighbours_Å": [["P", 2.45], ["P", 2.53], ["P", 2.68], ["P", 2.69], ["In", 3.14], ["In", 3.17], ["In", 3.18], ["In", 3.3]]}, {"atom": "another P (number 87)", "moved_Å": 4.6, "nearest_site": "P", "from_that_site_Å": 1.01, "from_the_nearest_empty_site_or_its_periodic_image_Å": 7.77, "shares_that_site_with_number": 121, "neighbours_Å": [["P", 2.13], ["In", 2.45], ["In", 2.59], ["In", 2.61]]}, {"atom": "another P (number 121)", "moved_Å": 1.28, "nearest_site": "P", "from_that_site_Å": 1.28, "from_the_nearest_empty_site_or_its_periodic_image_Å": 7.18, "shares_that_site_with_number": 87, "neighbours_Å": [["P", 2.13], ["In", 2.5], ["In", 2.5]]}], "atoms_that_took_a_like_atom's_site": 2, "stored_energy_eV": 8.84, "stored_as_percent_of_the_kick": 36}, "energies_by_method": {"about": "Single points in VASP, without spin, on the r²SCAN structures from the kick of 24.8 eV, each less the perfect cell's energy in the same method. They show how far the methods agree on the energies behind the threshold, and aren't thresholds themselves.", "potential_energy_of_its_highest_frame": {"r²SCAN": {"eV": 19.2}, "PBEsol": {"eV": 17.08, "percent_over_r²SCAN": -11.0}, "RPBE": {"eV": 17.82, "percent_over_r²SCAN": -7.1}, "HSE06": {"eV": 19.61, "percent_over_r²SCAN": 2.2}, "with_other_settings": {"r²SCAN on four k-points": {"eV": 19.14, "percent_over_r²SCAN": -0.3}}, "the_methods_agree_on_its_sign": true}, "energy_stored_in_the_relaxed_damage": {"r²SCAN": {"eV": 8.84}, "PBEsol": {"eV": 7.78, "percent_over_r²SCAN": -12.0}, "RPBE": {"eV": 8.0, "percent_over_r²SCAN": -9.5}, "HSE06": {"eV": 8.97, "percent_over_r²SCAN": 1.6}, "with_other_settings": {"r²SCAN on four k-points": {"eV": 8.79, "percent_over_r²SCAN": -0.5}}, "the_methods_agree_on_its_sign": true}, "spin": "In r²SCAN, a start from parallel moments on the atoms around the damage finds no lower state with spin."}, "projectiles_from_r²SCAN's_threshold_for_any_damage": {"about": "The least energy with which each could hand a free atom of this element 23.7 eV, in one head-on collision. These aren't a real ion's thresholds: it loses energy on its way in and pushes on several atoms at once, but in a compound can hand on more by way of another element's atom.", "ions_eV": {"H": 687.0, "He": 182.0, "B": 75.3, "F": 48.6, "Ar": 30.9, "As": 24.8, "Xe": 23.8}, "electron_keV": 725.0}, "doubts": ["Some of these results are doubtful; see the notes after them."], "structures": {"about": "Lengths are in Å, positions are Cartesian, and atoms are counted from 0.", "primitive_cell": {"symbols": ["In", "P"], "cell": [[0.0, 2.951, 2.951], [2.951, 0.0, 2.951], [2.951, 2.951, 0.0]], "positions": [[5.9021, 2.951, 2.951], [1.4755, 1.4755, 1.4755]]}, "struck_atom_of_the_primitive_cell": 0, "supercell_in_primitive_vectors": [[-5, 2, 2], [-2, 5, -1], [2, 1, -5]], "struck_atom_of_the_supercell": {"number": 0, "starts_at": [20.657, -8.853, 0.0]}, "supercell_after_the_kick_of_24.8_eV": {"symbols": ["In", "P", "In", "P", "In", "P", "In", "P", "In", "P", "In", "P", "In", "P", "In", "P", "In", "P", "In", "P", "In", "P", "In", "P", "In", "P", "In", "P", "In", "P", "In", "P", "In", "P", "In", "P", "In", "P", "In", "P", "In", "P", "In", "P", "In", "P", "In", "P", "In", "P", "In", "P", "In", "P", "In", "P", "In", "P", "In", "P", "In", "P", "In", "P", "In", "P", "In", "P", "In", "P", "In", "P", "In", "P", "In", "P", "In", "P", "In", "P", "In", "P", "In", "P", "In", "P", "In", "P", "In", "P", "In", "P", "In", "P", "In", "P", "In", "P", "In", "P", "In", "P", "In", "P", "In", "P", "In", "P", "In", "P", "In", "P", "In", "P", "In", "P", "In", "P", "In", "P", "In", "P", "In", "P", "In", "P", "In", "P", "In", "P", "In", "P", "In", "P", "In", "P", "In", "P", "In", "P", "In", "P", "In", "P"], "cell": [[11.8041, -8.8531, -8.8531], [11.8041, -8.8531, 8.8531], [-11.8041, -8.8531, 8.8531]], "positions": [[23.04, -6.21, 0.34], [16.43, -10.3, -1.33], [20.58, -11.77, 2.85], [16.25, -13.24, 1.46], [20.52, -14.63, 5.91], [16.16, -16.22, 4.49], [23.63, -11.83, 5.91], [19.1, -13.2, 4.39], [20.6, -17.69, 8.9], [16.2, -19.17, 7.36], [14.75, -5.91, -2.96], [10.13, -7.21, -4.44], [14.77, -8.87, -0.01], [10.23, -10.37, -1.41], [17.76, -6.01, -0.11], [13.25, -7.44, -1.55], [14.76, -11.81, 2.96], [10.34, -13.28, 1.48], [17.78, -8.97, 2.82], [13.29, -10.33, 1.48], [14.61, -14.8, 5.99], [10.33, -16.22, 4.48], [17.65, -11.75, 5.86], [13.27, -13.29, 4.44], [20.67, -8.81, 5.83], [16.21, -10.28, 4.39], [14.69, -17.68, 8.8], [10.15, -19.0, 7.58], [17.7, -14.75, 8.85], [13.07, -16.17, 7.55], [20.71, -11.77, 8.84], [16.23, -13.31, 7.34], [14.74, -20.69, 11.77], [10.34, -22.14, 10.33], [11.84, -5.93, -0.03], [7.36, -7.36, -1.47], [8.9, -11.76, 2.96], [4.44, -13.27, 1.45], [11.83, -8.85, 2.96], [7.36, -10.35, 1.49], [14.78, -5.92, 2.91], [10.35, -7.39, 1.47], [8.77, -14.82, 5.98], [4.67, -16.05, 4.5], [11.78, -11.87, 5.94], [7.47, -13.21, 4.46], [14.75, -8.82, 5.86], [10.38, -10.33, 4.45], [17.78, -5.92, 5.78], [13.28, -7.34, 4.41], [14.78, -11.79, 11.83], [7.61, -16.37, 7.6], [14.74, -11.78, 8.66], [10.32, -13.34, 7.44], [17.84, -8.77, 8.71], [13.24, -10.28, 7.34], [11.98, -17.95, 11.95], [7.65, -18.98, 10.19], [14.78, -14.93, 11.8], [13.26, -13.22, 10.39], [5.91, -8.88, 2.97], [1.46, -10.38, 1.39], [8.91, -5.9, 2.96], [4.45, -7.43, 1.44], [11.82, -2.96, 2.97], [7.44, -4.45, 1.43], [5.84, -11.83, 5.86], [1.47, -13.29, 4.41], [8.89, -8.87, 5.92], [4.38, -10.33, 4.4], [11.8, -5.89, 5.91], [7.43, -7.41, 4.4], [8.71, -11.83, 8.7], [4.42, -13.3, 7.38], [11.8, -8.87, 8.92], [7.28, -10.29, 7.29], [14.76, -5.87, 8.8], [10.34, -7.38, 7.41], [8.97, -14.87, 11.52], [4.44, -16.25, 10.3], [11.38, -11.86, 11.73], [7.36, -13.32, 10.26], [15.17, -8.51, 11.68], [10.1, -10.31, 10.17], [11.77, -14.74, 14.76], [7.44, -16.26, 13.11], [6.15, -2.94, 2.97], [2.43, -1.26, 4.67], [8.89, 0.03, 2.98], [4.56, -1.48, 1.37], [2.96, -8.88, 5.94], [-1.5, -10.38, 4.42], [6.06, -6.0, 5.99], [1.45, -7.39, 4.46], [8.96, -2.86, 6.02], [4.55, -4.52, 4.44], [2.96, -11.83, 8.86], [-1.47, -13.29, 7.37], [5.88, -8.85, 8.86], [1.47, -10.34, 7.39], [8.85, -5.9, 8.87], [4.41, -7.36, 7.38], [11.67, -2.92, 8.73], [7.41, -4.39, 7.4], [5.93, -11.84, 11.78], [1.47, -13.29, 10.32], [8.79, -8.81, 11.78], [4.43, -10.34, 10.34], [11.79, -5.92, 11.81], [7.3, -7.34, 10.33], [8.8, -11.82, 14.74], [4.43, -13.28, 13.25], [11.45, -8.72, 14.84], [7.36, -10.32, 13.27], [8.86, -14.73, 17.7], [4.46, -16.2, 16.17], [6.03, 3.1, 2.94], [1.54, 1.49, 1.47], [3.26, -3.12, 6.26], [-1.61, -4.57, 4.42], [6.07, 0.1, 6.04], [0.48, -0.9, 3.86], [0.01, -8.85, 8.87], [-4.37, -10.34, 7.3], [2.95, -5.9, 8.91], [-1.47, -7.38, 7.38], [6.11, -2.87, 9.04], [1.45, -4.45, 7.41], [2.94, -8.88, 11.83], [-1.46, -10.32, 10.35], [5.82, -5.89, 11.84], [1.48, -7.39, 10.35], [2.94, -11.81, 14.72], [-1.49, -13.25, 13.31], [5.88, -8.85, 14.75], [1.45, -10.31, 13.31], [5.88, -11.79, 17.68], [1.47, -13.26, 16.21], [-0.01, -2.93, 8.88], [-4.46, -4.45, 7.36], [-0.02, -5.92, 11.84], [-4.4, -7.36, 10.33], [-0.1, -8.94, 14.87], [-4.37, -10.28, 13.34]]}}, "notes_on_the_results": {"doubts": ["At 24.8 eV the atoms were still rearranging when the time ran out."]}, "run_times": ["r²SCAN relaxation of the crystal's own cell in VASP (2 atoms): 157 s on 16 vCPUs (AMD EPYC).", "r²SCAN relaxation in VASP (144 atoms): 1,391 s on 32 vCPUs (AMD EPYC).", "a leg of a r²SCAN trajectory in VASP, 36 runs (144 atoms): 2,820 to 7,548 s each on 32 vCPUs (AMD EPYC, Intel Xeon).", "r²SCAN relaxation after a trajectory, in VASP (144 atoms): 2,101 s on 32 vCPUs (AMD EPYC).", "single points in VASP (r²SCAN, PBEsol, RPBE), 3 runs (144 atoms): 562 to 1,567 s each on 32 vCPUs (AMD EPYC).", "single point in VASP (r²SCAN), 4 runs (144 atoms): 1,171 to 2,613 s each on 32 vCPUs (AMD EPYC, Intel Xeon).", "single points in VASP (r²SCAN, HSE06), 3 runs (144 atoms): 9,466 to 12,298 s each on 32 vCPUs (AMD EPYC, Intel Xeon).", "r²SCAN single point in VASP, with Bader's charges by critic2 (144 atoms): 715 s on 32 vCPUs (AMD EPYC)."]}